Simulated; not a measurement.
{"formula": "Nb2Ir2GaSb", "space_group": "I-42d", "property": "orbital make-up of the electronic states", "method": {"name": "r²SCAN, with Löwdin's projections of the states", "program": "our DFT code", "known_error": "In our tests on 61 crystals, our DFT code and VASP agreed within 0.05 eV on a centre and 1 point on a share nine times in ten, but another choice of orbitals often changes a share by 10 to 60% of itself, and typically moves a centre by 0.1 eV, or by 0.3 for an early metal's d and 0.7 for a metal's p."}, "notes": ["Our DFT code projects the states on free atoms' orbitals, made orthogonal by Löwdin's method, and our own script averages over energy, so counts and shares are approximate.", "A shell's centre is the mean energy of the middle 80% of its filled states, over all its element's atoms, and its marks are the means around their 10% and 90% points. Its count includes its share of the bonds, so a formally empty shell has one too.", "Energies are from the valence-band top, and states are counted down to −12 eV, or −17 for Nb 4d, Ga 4s, Ga 4p, Sb 5s and Sb 5p. A shell may have gaps between its marks, so its centre is a mean and needn't be a level. Weight in a distant band can pull a mark far out, and the centre too.", "The shares of the highest filled and the lowest empty state are means over any states that are degenerate with them. Those within 0.3 eV can differ, since a flatter band nearby can outweigh that state.", "The rest of the states lies in shells that aren't named, such as most elements' outer s, or in no orbital, as between the atoms. Most metals' empty p shells aren't projected on, so their neighbours' counts and shares take in part of that weight.", "These states are calculated without spin–orbit coupling, which would split Ir 5d and Sb 5p.", "The remaining notes are on the crystal's structure and ground state.", "In an intermetallic compound, boride, carbide or silicide of a transition metal, the gap in r²SCAN can be too wide as well as too narrow."], "structure": {"cell": {"a": 6.107, "c": 12.198}, "sites": [["Nb", "8c", 0, 0, 0.2445], ["Ir", "8d", 0.2458, 0.25, 0.125], ["Ga", "4a", 0, 0, 0], ["Sb", "4b", 0, 0, 0.5]], "relaxed_in": "r²SCAN", "starting_structure": "a calculated one from the Open Quantum Materials Database"}, "values": {"filled_shells": {"Nb 4d": {"electrons_per_atom": 4.1, "centre_eV": -2.37, "lower_mark_eV": -5.5, "upper_mark_eV": -0.5}, "Ir 5d": {"electrons_per_atom": 7.9, "centre_eV": -3.23, "lower_mark_eV": -5.0, "upper_mark_eV": -1.6}, "Ga 4s": {"electrons_per_atom": 1.2, "centre_eV": -6.57, "lower_mark_eV": -7.8, "upper_mark_eV": -2.2}, "Ga 4p": {"electrons_per_atom": 2.4, "centre_eV": -2.46, "lower_mark_eV": -5.1, "upper_mark_eV": -0.4}, "Sb 5s": {"electrons_per_atom": 1.5, "centre_eV": -10.47, "lower_mark_eV": -11.2, "upper_mark_eV": -5.0}, "Sb 5p": {"electrons_per_atom": 3.4, "centre_eV": -4.01, "lower_mark_eV": -5.8, "upper_mark_eV": -0.9}}, "shares_within_0.3_eV_of_the_valence_band_top_percent": {"Nb 4d": 37, "Ga 4p": 26, "Ir 5d": 24, "Sb 5p": 6, "the rest": 7}, "shares_within_0.3_eV_of_the_conduction_band_bottom_percent": {"Nb 4d": 90, "Ir 5d": 3, "Sb 5p": 3, "Ga 4p": 2, "the rest": 3}, "shares_of_the_highest_filled_state_percent": {"Ga 4p": 51, "Ir 5d": 17, "Nb 4d": 14, "Sb 5p": 12, "the rest": 6}, "shares_of_the_lowest_empty_state_percent": {"Nb 4d": 97, "Ir 5d": 1, "the rest": 2}}, "ground_state": {"method": "r²SCAN", "program": "our DFT code", "energy_above_hull_meV_per_atom": 0, "magnetic_order": "none"}, "run_times": {"this_property": ["Our DFT code, r²SCAN single point with density of states (12 atoms, 6×6×6 k-mesh, 10×10×10 k-mesh for the density of states): 33 s on 16 vCPUs (AMD EPYC)."]}}